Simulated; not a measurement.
{"formula": "BaZnO2", "space_group": "Pnma", "property": "orbital make-up of the electronic states", "method": {"name": "r²SCAN, with Löwdin's projections of the states", "program": "our DFT code", "known_error": "In our tests on 61 crystals, our DFT code and VASP agreed within 0.05 eV on a centre and 1 point on a share nine times in ten, but another choice of orbitals often changes a share by 10 to 60% of itself, and typically moves a centre by 0.1 eV, or by 0.3 for an early metal's d and 0.7 for a metal's p."}, "notes": ["Our DFT code projects the states on free atoms' orbitals, made orthogonal by Löwdin's method, and our own script averages over energy, so counts and shares are approximate.", "A shell's centre is the mean energy of the middle 80% of its filled states, over all its element's atoms, and its marks are the means around their 10% and 90% points. Its count includes its share of the bonds, so a formally empty shell has one too.", "What a shell has below the lowest energy that is counted, as in the 2s bands of N, O and F, is left out, so its count can be short.", "In our tests against measurement (in arXiv:1505.05245 and arXiv:2007.11150), r²SCAN put the d states of Zn and Cd 1.6 to 3.2 eV too high.", "Energies are from the valence-band top, and states are counted down to −12 eV, or −17 for Ba 5p and Zn 3d. A shell may have gaps between its marks, so its centre is a mean and needn't be a level. Weight in a distant band can pull a mark far out, and the centre too.", "The shares of the highest filled and the lowest empty state are means over any states that are degenerate with them. Those within 0.3 eV can differ, since a flatter band nearby can outweigh that state.", "The empty d shell of Ba is projected on for the shares, and not for the counts.", "The d shell of Ba is wide enough to take in part of the neighbours' states, so its weight in the filled states can be too high.", "These states are calculated without spin–orbit coupling, which would split Ba 5p.", "The remaining notes are on the crystal's structure and ground state.", "The gap in r²SCAN is typically 20 to 30% too narrow, by our tests."], "caution": "Some of these results are doubtful; see the notes after them.", "values": {"filled_shells": {"Ba 5p": {"electrons_per_atom": 5.9, "centre_eV": -10.76, "lower_mark_eV": -11.3, "upper_mark_eV": -9.7}, "Zn 3d": {"electrons_per_atom": 9.9, "centre_eV": -4.8, "lower_mark_eV": -5.3, "upper_mark_eV": -2.8}, "O 2p": {"electrons_per_atom": 5.4, "centre_eV": -1.57, "lower_mark_eV": -4.5, "upper_mark_eV": -0.3}}, "shares_within_0.3_eV_of_the_valence_band_top_percent": {"O 2p": 82, "Zn 3d": 10, "Ba 5d": 4, "the rest": 5}, "shares_within_0.3_eV_of_the_conduction_band_bottom_percent": {"O 2p": 16, "Ba 5d": 11, "Zn 3d": 2, "the rest": 72}, "shares_of_the_highest_filled_state_percent": {"O 2p": 82, "Zn 3d": 11, "Ba 5d": 2, "the rest": 5}, "shares_of_the_lowest_empty_state_percent": {"O 2p": 13, "Ba 5d": 8, "Zn 3d": 2, "the rest": 76}}, "structure": {"cell": {"a": 6.021, "b": 3.486, "c": 12.434}, "sites": [["Ba", "4c", 0.0722, 0.25, 0.1576], ["Zn", "4c", 0.3946, 0.25, 0.9286], ["O", "4c", 0.2012, 0.25, 0.5129], ["O", "4c", 0.2497, 0.25, 0.7954]], "relaxed_in": "r²SCAN", "starting_structure": "a calculated one from the Alexandria database"}, "ground_state": {"method": "r²SCAN", "program": "our DFT code", "energy_above_hull_meV_per_atom": 42, "magnetic_order": "none"}, "notes_on_the_results": {"notes": ["The highest energy at which Ba 5p holds most of the states is −9.88 eV, and the next band begins 4.50 eV above that.", "The rest of the states lies in shells that aren't named, such as most elements' outer s, or in no orbital, as between the atoms. At the conduction-band bottom it is so large that the named shells are a poor description. Most metals' empty p shells aren't projected on, so their neighbours' counts and shares take in part of that weight.", "The remaining notes are on the crystal's structure and ground state.", "The crystal lies 42 meV per atom above another structure of this formula, a measured one (COD 1540010) in space group P3_121."]}, "run_times": {"this_property": ["Our DFT code, r²SCAN single point with density of states, 2 runs (16 atoms, 84 k-points, 720-point k-mesh for the density of states): 23 to 25 s each on 16 vCPUs (AMD EPYC).", "Of these, the runs added for the analysis of the shells (methods run: r²SCAN) used 6.7 vCPU-minutes.", "Of these, the runs added for the analysis of the band edges (methods run: r²SCAN) used 6.1 vCPU-minutes.", "A calculation may also rest on runs that weren't added for it."]}}